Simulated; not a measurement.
{"material": "amorphous SiO₂/largely crystalline HfO₂ with an oxide layer of 75% Ba and 25% Eu", "family": "dipole layers between amorphous silica and largely crystalline hafnia", "design": {"dopant": "Eu", "codopant": "Ba", "share": 75}, "added_cations_1e14_per_cm2": {"Ba": 5.44, "Eu": 1.81}, "method": "Learned potentials made this structure. NEP89 quenched the two films, and PET-MAD relaxed them, and then, with every mass set to 25 u, melted the middle of the stack at 5000 K, held it at 3200 K for 4.5 ps, cooled it to 1400 K in 9 ps and then to 100 K, and relaxed it. r²SCAN in VASP at 420 eV (PAW, Γ point, dipole correction) then relaxed it for up to 12 steps, towards 0.12 eV/Å. Atoms tagged 0 stayed where the potentials put them, and those tagged 2 moved as one body. A threshold shift is the vacuum step of a blank, which is the same stack with a layer of HfO₂, less this stack's. The learned potential is poor for open 4f shells, so it melted Y in place of Eu, and only the DFT relaxation tells the two apart. There Eu is trivalent, with its 4f electrons held in the core, so their levels are left out of the gap. Our DFT code has no PAW file of Eu, Gd or Yb with 4f in the core, so VASP calculated these cells. The undoped ones are our DFT code's.", "check_against_measurements": "This method missed its check: for six elements, differences between mean shifts were 0.32 V off, where 0.25 was allowed and predicting no change gives 0.44. That supports a large change's direction, and not its size. The other quantities are unchecked. No measured shift was compared for Ba. No measured shift was compared for Eu.", "limits": "There is no silicon channel, gate metal or fixed charge, and the layer was put at the interface by hand. The potentials have no explicit long-range electrostatics. PET-MAD's energies favour large dipoles more than r²SCAN's do, so it probably exaggerates differences between layers. The slab's free faces can set its gap. The melt's height is fixed by an assumed volume for each oxide, which the added thickness mostly repeats.", "note": "This is one small glass. Its step scatters from glass to glass by 0.6 to 1.2 V, depending on the layer, so only the mean of many is a prediction. A state's shares are of its weight inside VASP's PAW spheres, and another division would give other shares.", "zero_of_the_shifts": "The blank only adds HfO₂ to HfO₂, which should shift nothing, yet its vacuum step lies 0.26 ± 0.05 V from that of the stack with no layer, for an unknown cause. So the zero of these shifts is unsure by about that much, and those from the blank were mostly more negative than the measured ones.", "threshold_shift_of_all_cells_V": {"mean": -1.198, "standard_error": 0.086, "cells": 127, "mean_from_the_stack_with_no_layer": -0.934}, "r2SCAN": {"vacuum_step_hafnia_less_silica_eV": 0.727, "slab_gap_eV": 3.251, "highest_filled_state_shares": {"O": 0.91, "Si": 0.0, "Hf": 0.07, "Ba": 0.02, "Eu": 0.0}, "lowest_empty_state_shares": {"O": 0.51, "Si": 0.48, "Hf": 0.0, "Ba": 0.01, "Eu": 0.0}, "threshold_shift_V": -2.145, "largest_force_left_eV_per_angstrom": 0.064, "dopants": {"Ba": {"effective_coordination_number": 5.16, "oxygen_bond_angstrom": 2.672, "share_of_its_oxygens_on_Si": 0.56, "share_of_its_oxygens_on_Hf": 0.44}, "Eu": {"effective_coordination_number": 4.47, "oxygen_bond_angstrom": 2.263, "share_of_its_oxygens_on_Si": 0.4, "share_of_its_oxygens_on_Hf": 0.6}}, "Si_O_Si_bridges": 43, "oxygens_on_one_Si": 10, "O_O_bonds": 0}, "structure_from_the_learned_potentials": {"cell_angstrom": [10.5, 10.5, 30.0], "elements": "O O O O O O Si O O O O O Si Si O O Si O O Si O O Si Si O O O Si O Si Si O O O O O Si O O O Si O O Si Si Si O Si Si Si Si Si O O Si Si O O O O O Si O O Si O O O O O O O Hf O Hf Hf O Hf Hf Hf O Hf O O O O O O O Hf Hf O Hf Hf O O O O Hf O O O Hf O O O O Hf O O O O O Hf O O O Hf Hf Hf O Hf O O O Hf Hf O O O O O O O O O O Hf Hf O O O Hf O O Ba Ba Ba O Ba Ba Eu O O O Ba Eu O O O O", "tags": "11011101000011110100001111110101011001101010001011111001111110011000000121112121222212212121211121221121211211122111211112222122112212222121112211111111111111111", "positions_angstrom": [[0.403, 7.32, 12.363], [3.506, 8.576, 12.416], [5.738, 10.232, 6.51], [4.87, 7.151, 14.168], [0.337, 9.602, 11.111], [4.984, 2.224, 10.002], [6.43, 6.566, 7.739], [8.903, 7.766, 10.706], [1.25, 0.537, 7.623], [0.655, 1.933, 5.503], [3.642, 8.702, 6.948], [6.142, 5.999, 9.26], [7.4, 1.783, 13.212], [5.182, 6.916, 10.262], [10.05, 1.408, 9.323], [4.869, 1.562, 16.111], [0.728, 7.141, 8.14], [2.301, 1.918, 9.649], [9.621, 7.134, 5.593], [8.644, 1.46, 8.478], [10.139, 5.967, 7.897], [3.02, 0.403, 5.83], [3.897, 7.089, 12.938], [0.464, 10.497, 12.46], [7.732, 8.929, 12.791], [3.507, 2.698, 14.126], [8.677, 8.702, 15.393], [1.028, 6.881, 13.836], [0.461, 9.756, 5.398], [7.575, 7.724, 11.728], [0.999, 1.764, 8.66], [4.412, 6.266, 11.558], [2.16, 6.698, 7.487], [0.826, 7.348, 9.749], [6.587, 3.913, 11.238], [4.944, 6.432, 7.024], [1.363, 0.512, 6.007], [7.644, 2.414, 9.345], [10.124, 9.834, 13.689], [7.773, 0.113, 8.252], [3.795, 1.158, 9.756], [8.379, 9.39, 6.081], [10.347, 1.446, 12.234], [7.14, 9.61, 7.138], [4.124, 10.233, 6.888], [3.674, 7.267, 7.659], [7.004, 1.361, 11.687], [10.28, 2.947, 6.488], [10.497, 8.022, 10.982], [8.532, 9.535, 14.039], [3.489, 10.173, 12.561], [6.527, 2.507, 10.571], [8.579, 2.925, 13.346], [0.056, 8.493, 7.544], [9.87, 8.713, 6.091], [4.691, 1.694, 14.53], [1.988, 0.127, 12.96], [2.512, 6.259, 13.325], [1.366, 7.992, 14.989], [7.898, 0.541, 14.157], [10.45, 5.925, 14.531], [9.252, 5.818, 6.541], [8.962, 2.128, 7.026], [6.211, 8.031, 10.852], [10.249, 2.646, 13.396], [9.746, 4.379, 5.897], [3.961, 7.389, 9.254], [6.796, 8.162, 7.802], [7.65, 5.815, 6.946], [4.055, 0.388, 8.381], [0.745, 3.134, 7.803], [3.756, 0.237, 11.06], [5.17, 6.683, 23.072], [1.451, 4.167, 20.271], [5.161, 0.432, 19.356], [8.466, 5.781, 19.067], [5.169, 2.799, 24.545], [6.908, 8.37, 20.483], [3.419, 4.095, 24.175], [1.709, 0.398, 19.055], [1.67, 2.8, 24.548], [6.921, 9.346, 24.173], [10.42, 0.316, 22.787], [6.92, 2.845, 22.591], [1.605, 5.724, 17.159], [5.172, 8.051, 24.543], [5.169, 10.491, 24.597], [5.174, 4.199, 20.657], [3.418, 2.844, 22.59], [1.862, 5.801, 19.121], [3.42, 9.346, 24.173], [5.16, 9.535, 20.825], [6.917, 4.095, 24.175], [10.424, 2.872, 20.541], [5.157, 6.983, 20.884], [3.464, 4.483, 18.855], [3.42, 0.317, 22.784], [5.152, 1.705, 20.95], [8.668, 6.681, 23.073], [10.423, 8.096, 22.587], [1.703, 6.943, 20.912], [8.627, 1.665, 20.898], [10.42, 9.343, 24.174], [1.716, 1.677, 20.944], [3.421, 5.568, 22.786], [8.65, 6.93, 20.911], [6.859, 4.452, 18.819], [1.669, 6.681, 23.071], [8.711, 9.435, 20.615], [6.831, 9.791, 18.931], [3.441, 7.081, 18.924], [8.67, 8.05, 24.544], [8.669, 10.492, 24.602], [6.904, 3.134, 20.44], [0.152, 2.106, 14.858], [1.701, 0.534, 17.057], [10.421, 2.843, 22.593], [8.646, 0.399, 19.09], [10.399, 8.297, 20.391], [3.421, 3.119, 20.437], [10.363, 9.598, 18.656], [5.171, 1.432, 23.073], [3.421, 8.094, 22.588], [1.669, 5.241, 24.598], [5.169, 5.241, 24.6], [5.187, 5.712, 18.974], [1.67, 1.431, 23.075], [8.671, 2.801, 24.548], [6.807, 1.787, 18.957], [6.908, 7.054, 18.958], [8.666, 5.241, 24.601], [6.918, 5.567, 22.786], [3.438, 1.76, 18.96], [6.923, 8.096, 22.588], [1.669, 8.05, 24.542], [6.922, 0.319, 22.785], [1.671, 10.491, 24.601], [3.452, 8.373, 20.491], [10.419, 4.095, 24.177], [3.558, 9.721, 18.84], [5.215, 5.954, 17.029], [8.868, 4.161, 20.262], [8.672, 1.433, 23.076], [10.417, 5.568, 22.787], [6.115, 2.389, 13.985], [7.084, 6.373, 15.102], [2.96, 3.864, 12.066], [7.206, 2.81, 16.635], [1.639, 9.433, 20.535], [3.651, 7.981, 16.444], [8.948, 4.743, 11.159], [10.41, 6.847, 16.496], [10.4, 6.782, 18.94], [4.501, 0.26, 13.676], [0.491, 3.853, 12.668], [2.573, 3.076, 16.563], [10.388, 0.229, 16.051], [8.696, 0.848, 17.136], [7.572, 6.343, 12.483], [10.488, 1.687, 18.98], [8.748, 5.589, 17.093]]}, "structure_after_r2SCAN": {"cell_angstrom": [10.5, 10.5, 30.0], "elements": "O O O O O O Si O O O O O Si Si O O Si O O Si O O Si Si O O O Si O Si Si O O O O O Si O O O Si O O Si Si Si O Si Si Si Si Si O O Si Si O O O O O Si O O Si O O O O O O O Hf O Hf Hf O Hf Hf Hf O Hf O O O O O O O Hf Hf O Hf Hf O O O O Hf O O O Hf O O O O Hf O O O O O Hf O O O Hf Hf Hf O Hf O O O Hf Hf O O O O O O O O O O Hf Hf O O O Hf O O Ba Ba Ba O Ba Ba Eu O O O Ba Eu O O O O", "tags": "11011101000011110100001111110101011001101010001011111001111110011000000121112121222212212121211121221121211211122111211112222122112212222121112211111111111111111", "positions_angstrom": [[0.306, 7.285, 12.287], [3.439, 8.572, 12.297], [5.738, 10.232, 6.51], [4.797, 7.202, 14.102], [0.322, 9.593, 11.037], [4.983, 2.26, 9.97], [6.43, 6.566, 7.739], [8.872, 7.764, 10.59], [1.25, 0.537, 7.623], [0.655, 1.933, 5.503], [3.642, 8.702, 6.948], [6.142, 5.999, 9.26], [7.399, 1.788, 13.129], [5.177, 6.914, 10.252], [10.05, 1.396, 9.311], [4.883, 1.522, 15.997], [0.728, 7.141, 8.14], [2.31, 1.951, 9.613], [9.621, 7.134, 5.593], [8.644, 1.46, 8.478], [10.139, 5.967, 7.897], [3.02, 0.403, 5.83], [3.833, 7.108, 12.873], [0.42, 10.48, 12.396], [7.713, 9.071, 12.57], [3.495, 2.646, 14.004], [8.532, 8.584, 15.194], [0.95, 6.854, 13.751], [0.461, 9.756, 5.398], [7.541, 7.795, 11.618], [0.999, 1.764, 8.66], [4.413, 6.26, 11.538], [2.16, 6.698, 7.487], [0.844, 7.337, 9.735], [6.583, 3.958, 11.196], [4.944, 6.432, 7.024], [1.363, 0.512, 6.007], [7.632, 2.449, 9.28], [10.052, 9.792, 13.582], [7.773, 0.113, 8.252], [3.8, 1.189, 9.739], [8.379, 9.39, 6.081], [10.302, 1.424, 12.152], [7.14, 9.61, 7.138], [4.124, 10.233, 6.888], [3.674, 7.267, 7.659], [7.027, 1.391, 11.594], [10.28, 2.947, 6.488], [10.456, 8.024, 10.919], [8.446, 9.524, 13.915], [3.442, 10.164, 12.51], [6.534, 2.555, 10.518], [8.589, 2.919, 13.295], [0.056, 8.493, 7.544], [9.87, 8.713, 6.091], [4.693, 1.662, 14.425], [1.938, 0.102, 12.922], [2.448, 6.268, 13.229], [1.251, 8.008, 14.865], [7.853, 0.541, 14.082], [10.396, 5.862, 14.418], [9.252, 5.818, 6.541], [8.962, 2.128, 7.026], [6.17, 8.088, 10.758], [10.263, 2.607, 13.339], [9.746, 4.379, 5.897], [3.961, 7.389, 9.254], [6.796, 8.162, 7.802], [7.65, 5.815, 6.946], [4.055, 0.388, 8.381], [0.745, 3.134, 7.803], [3.719, 0.273, 11.032], [5.149, 6.454, 22.824], [1.393, 3.898, 19.979], [5.159, 0.207, 19.134], [8.423, 5.53, 18.901], [5.148, 2.57, 24.297], [6.887, 8.135, 20.25], [3.398, 3.866, 23.927], [1.742, 0.183, 18.858], [1.649, 2.57, 24.3], [6.9, 9.117, 23.925], [10.399, 0.087, 22.539], [6.898, 2.616, 22.343], [1.618, 5.706, 16.97], [5.151, 7.822, 24.295], [5.148, 10.262, 24.349], [5.139, 3.957, 20.42], [3.396, 2.615, 22.342], [1.842, 5.585, 18.93], [3.398, 9.116, 23.925], [5.154, 9.307, 20.59], [6.896, 3.866, 23.927], [10.397, 2.598, 20.306], [5.15, 6.756, 20.659], [3.425, 4.27, 18.657], [3.398, 0.088, 22.535], [5.143, 1.478, 20.713], [8.646, 6.452, 22.825], [10.402, 7.867, 22.339], [1.686, 6.71, 20.688], [8.614, 1.408, 20.66], [10.399, 9.114, 23.926], [1.697, 1.436, 20.708], [3.4, 5.339, 22.538], [8.603, 6.694, 20.688], [6.827, 4.226, 18.641], [1.648, 6.452, 22.823], [8.71, 9.186, 20.347], [6.81, 9.547, 18.696], [3.435, 6.847, 18.757], [8.649, 7.821, 24.296], [8.648, 10.263, 24.354], [6.873, 2.884, 20.224], [0.17, 2.029, 14.777], [1.799, 0.338, 16.878], [10.399, 2.614, 22.345], [8.6, 0.157, 18.861], [10.379, 8.053, 20.163], [3.393, 2.891, 20.218], [10.341, 9.267, 18.311], [5.15, 1.203, 22.824], [3.4, 7.865, 22.34], [1.648, 5.012, 24.35], [5.148, 5.012, 24.352], [5.155, 5.48, 18.791], [1.648, 1.202, 22.827], [8.65, 2.572, 24.3], [6.807, 1.542, 18.746], [6.881, 6.82, 18.732], [8.645, 5.012, 24.353], [6.897, 5.338, 22.537], [3.428, 1.53, 18.762], [6.902, 7.867, 22.34], [1.648, 7.821, 24.294], [6.901, 0.09, 22.537], [1.649, 10.262, 24.352], [3.446, 8.155, 20.28], [10.397, 3.866, 23.929], [3.559, 9.492, 18.633], [5.141, 5.704, 16.848], [8.853, 3.88, 20.016], [8.65, 1.204, 22.828], [10.396, 5.338, 22.539], [6.09, 2.39, 13.859], [6.961, 6.274, 15.067], [2.973, 3.873, 11.995], [7.281, 2.677, 16.476], [1.606, 9.188, 20.27], [3.528, 7.793, 16.352], [8.956, 4.816, 11.277], [10.306, 6.833, 16.441], [10.36, 6.484, 18.807], [4.496, 0.222, 13.592], [0.522, 3.802, 12.601], [2.517, 2.935, 16.417], [10.436, 0.002, 15.927], [8.658, 0.647, 16.946], [7.506, 6.448, 12.431], [10.482, 1.383, 18.754], [8.706, 5.388, 16.931]]}, "run_times": ["melt and quench of 2 cells with the learned potential PET-MAD, 64 runs (161 atoms): 1,944 to 5,264 s each on 4 vCPUs (AMD EPYC, Intel Xeon).", "r²SCAN relaxation in VASP, 128 runs (161 atoms): 1,142 to 6,429 s each on 16 vCPUs (AMD EPYC, Intel Xeon).", "HSE06 single point in VASP, 4 runs (161 atoms): 1,401 to 2,580 s each on 16 vCPUs (AMD EPYC)."]}